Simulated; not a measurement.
{"formula": "YOs3O9", "space_group": "P2_1/m", "property": "band gap", "method": {"name": "HSE06, without phonons or spin–orbit coupling", "program": "dft", "known_error": "In our one test on a magnet of a 4d or 5d metal HSE06's gap was about 2 eV wider than the measured one, and in 44 magnetic insulators of 3d metals it missed by 0.7 eV on average."}, "notes": ["Whether the gap is direct is judged in the zone of the magnetic cell, which is twice as large as the crystal's primitive cell and folds its bands.", "HSE06 with spin–orbit coupling isn't set up here for magnets.", "Spin–orbit coupling, which is left out, may change this gap.", "The remaining notes are on the crystal's structure and ground state.", "A non-collinear magnetic order, of which none was calculated, may be lower.", "The ground state's band edges weren't searched for again with spin–orbit coupling, so its gap with that may be too wide. The ground state's two gaps alone don't show whether spin–orbit coupling has inverted the bands.", "The magnetic orders were compared without spin–orbit coupling, which is strong on Os, and can change which is lowest.", "r²SCAN can choose the wrong magnetic order, or give one to a crystal that really has none."], "caution": "Some of these results are doubtful; see the notes after them.", "values": {"band_gap_eV": 1.41, "gap_type": "indirect, but nearly direct", "least_direct_gap_eV": 1.43, "band_gap_with_spin_orbit_eV": null}, "structure": {"cell": {"a": 5.197, "b": 7.324, "c": 8.057, "beta": 94.22}, "sites": [["Y", "2e", 0.0337, 0.25, 0.4294], ["Os", "2a", 0, 0, 0], ["Os", "4f", 0.464, 0.0045, 0.6933], ["O", "2e", 0.097, 0.25, 0.9863], ["O", "2e", 0.3323, 0.25, 0.6625], ["O", "2e", 0.4136, 0.25, 0.3068], ["O", "4f", 0.1505, 0.5632, 0.7883], ["O", "4f", 0.259, 0.5415, 0.4707], ["O", "4f", 0.314, 0.5524, 0.1229]], "relaxed_in": "r²SCAN", "starting_structure": "a guess, made by putting other elements into another crystal's structure, and relaxing or resizing it with learned potentials"}, "ground_state": {"method": "r²SCAN", "program": "dft", "energy_above_hull_meV_per_atom": 0, "band_gap_eV": 0.37, "band_gap_with_spin_orbit_eV": 0.25, "magnetic_order": "antiferromagnetic"}, "notes_on_the_results": {"notes": ["HSE06 can hold up moments and open a false gap in a compound of a 4d or 5d metal that is really a metal, as many ruthenates and molybdates are."]}, "run_times": {"this_property": ["HSE06 single point with band energies (52 atoms, 18 k-points, bands at 9 k-points, spin-polarised): 2.9 min on 32 vCPUs (Intel Xeon)."]}}